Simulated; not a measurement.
{"formula": "Ba2(ClO2)4·7H2O", "space_group": "C2/c", "property": "Bader charges", "method": {"name": "r²SCAN+rVV10, with Bader's analysis of the density", "program": "our DFT code", "known_error": "In our tests on over 100 crystals, our DFT code's and VASP's mean charges of an element differed by 0.01 e in the median, and by about 0.3 e at most, in perchlorates, where our DFT code's match a calculation with all the electrons."}, "notes": ["Sites are numbered by element in the order of the structure's list, and are given only where an element's atoms differ by 0.05 e or more.", "A Bader charge is not an oxidation state: in a salt it's usually smaller, and in an alloy it also counts how the atoms share the space.", "Our own script averages the atoms' charges, and gives any maximum of the density on a bond between two like atoms of a non-metal or metalloid to those atoms.", "The remaining notes are on the crystal's structure and ground state.", "The gap in r²SCAN+rVV10 is typically 20 to 30% too narrow, by our tests."], "structure": {"cell": {"a": 18.046, "b": 13.488, "c": 6.623, "beta": 108.7}, "sites": [["Ba", "8f", 0.2424, 0.1262, 0.242], ["H", "8f", 0.0199, 0.3481, 0.6618], ["H", "8f", 0.0286, 0.0721, 0.8713], ["H", "8f", 0.0351, 0.3006, 0.3582], ["H", "8f", 0.0529, 0.1728, 0.1561], ["H", "8f", 0.0591, 0.0591, 0.1841], ["H", "8f", 0.1107, 0.2939, 0.9429], ["H", "8f", 0.1707, 0.3532, 0.1277], ["Cl", "8f", 0.0935, 0.4689, 0.3529], ["Cl", "8f", 0.1373, 0.1294, 0.6499], ["O", "4e", 0, 0.2565, 0.25], ["O", "4e", 0, 0.6954, 0.25], ["O", "4e", 0, 0.9704, 0.25], ["O", "8f", 0.079, 0.1146, 0.1192], ["O", "8f", 0.0856, 0.3914, 0.5241], ["O", "8f", 0.1663, 0.301, 0.0205], ["O", "8f", 0.1757, 0.4516, 0.3244], ["O", "8f", 0.1892, 0.0587, 0.8285], ["O", "8f", 0.1903, 0.1987, 0.5638]], "relaxed_in": "r²SCAN+rVV10", "starting_structure": "a measured one from the Crystallography Open Database"}, "values": {"mean_charges_e": {"Ba": 1.7, "H": 0.63, "Cl": 0.96, "O": -1.07}, "charges_of_unlike_sites_e": {"O1": -1.27, "O2": -1.22, "O3": -1.28, "O4": -1.28, "O5": -0.9, "O6": -1.26, "O7": -0.87, "O8": -0.9, "O9": -0.91}, "mean_basin_volumes_Å3": {"Ba": 23.4, "H": 1.8, "Cl": 18.4, "O": 15.8}}, "ground_state": {"method": "r²SCAN+rVV10", "program": "our DFT code", "energy_above_hull_meV_per_atom": 135, "magnetic_order": "none"}, "run_times": {"this_property": ["Our DFT code, r²SCAN+rVV10 single point with Bader charges (70 atoms, 60 k-points): 61 s on 16 vCPUs (Intel Xeon)."]}}